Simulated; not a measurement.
{"formula": "BaMg6In6", "space_group": "Immm", "property": "Bader charges", "method": {"name": "r²SCAN, with Bader's analysis of the density", "program": "our DFT code", "known_error": "In our tests on over 100 crystals, our DFT code's and VASP's mean charges of an element differed by 0.01 e in the median, and by about 0.3 e at most, in perchlorates, where our DFT code's match a calculation with all the electrons."}, "notes": ["Sites are numbered by element in the order of the structure's list, and are given only where an element's atoms differ by 0.05 e or more.", "A Bader charge is not an oxidation state: in a salt it's usually smaller, and in an alloy it also counts how the atoms share the space.", "Our own script averages the atoms' charges, and gives any maximum of the density on a bond between two like atoms of a non-metal or metalloid to those atoms.", "Electrons between the atoms, as in an electride, count as an atom's unless the density has a maximum there."], "structure": {"cell": {"a": 6.244, "b": 9.969, "c": 10.476}, "sites": [["Ba", "2a", 0, 0, 0], ["Mg", "4h", 0, 0.2635, 0.5], ["Mg", "8k", 0.25, 0.25, 0.25], ["In", "4g", 0, 0.3525, 0], ["In", "4i", 0, 0, 0.3493], ["In", "4j", 0.5, 0, 0.1909]], "relaxed_in": "r²SCAN", "starting_structure": "a calculated one from the Alexandria database"}, "values": {"mean_charges_e": {"Ba": 1.12, "Mg": 1.34, "In": -1.53}, "charges_of_unlike_sites_e": {"In1": -1.17, "In2": -1.42, "In3": -2.0}, "mean_basin_volumes_Å3": {"Ba": 28.6, "Mg": 8.9, "In": 40.6}}, "ground_state": {"method": "r²SCAN", "program": "our DFT code", "energy_above_hull_meV_per_atom": 30, "magnetic_order": "none"}, "run_times": {"this_property": ["Our DFT code, r²SCAN single point with Bader charges (13 atoms, 288 k-points): 13 s on 16 vCPUs (AMD EPYC)."]}}